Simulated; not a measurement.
{"formula": "Y5BTe4", "space_group": "I4", "property": "Bader charges", "method": {"name": "r²SCAN+rVV10, with Bader's analysis of the density", "program": "our DFT code", "known_error": "In our tests on over 100 crystals, our DFT code's and VASP's mean charges of an element differed by 0.01 e in the median, and by about 0.3 e at most, in perchlorates, where our DFT code's match a calculation with all the electrons."}, "notes": ["A Bader charge is not an oxidation state: in a salt it's usually smaller, and in an alloy it also counts how the atoms share the space.", "Our own script averages the atoms' charges, and gives any maximum of the density on a bond between two like atoms of a non-metal or metalloid to those atoms.", "Electrons between the atoms, as in an electride, count as an atom's unless the density has a maximum there.", "The values leave out spin–orbit coupling."], "structure": {"cell": {"a": 9.532, "c": 6.008}, "sites": [["Y", "2a", 0, 0, 0], ["Y", "8c", 0.0915, 0.254, 0.4794], ["B", "2a", 0, 0, 0.4656], ["Te", "8c", 0.0877, 0.3083, 0.9797]], "relaxed_in": "r²SCAN+rVV10", "starting_structure": "a calculated one from the Alexandria database"}, "values": {"mean_charges_e": {"Y": 1.67, "B": -2.47, "Te": -1.47}, "mean_basin_volumes_Å3": {"Y": 16.9, "B": 28.8, "Te": 39.9}}, "ground_state": {"method": "r²SCAN+rVV10", "program": "our DFT code", "energy_above_hull_meV_per_atom": 37, "magnetic_order": "none"}, "run_times": {"this_property": ["Our DFT code, r²SCAN+rVV10 single point with Bader charges (10 atoms, 320 k-points): 18 s on 16 vCPUs (AMD EPYC)."]}}